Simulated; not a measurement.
{"formula": "Pb2HgO2F2", "space_group": "C2/m", "property": "effective masses", "method": {"name": "r²SCAN without spin–orbit coupling or phonons, as the bare bands' conductivity masses, averaged over each edge's carriers at 300 K", "program": "The DFT code and BoltzTraP2 26.3.1", "known_error": "In our tests against HSE06 with spin–orbit coupling, r²SCAN's mean masses were 8% off for the electrons of 12 semiconductors and 13% off for the holes of nine, which were mostly too light."}, "notes": ["The layers lie in the ab plane.", "By the lengths of its bonds it only just counts as layered, so the mass within its layers needn't be that of separate sheets.", "A carrier's mass is the harmonic mean over directions.", "The distance to the next band is the least at one k-point, among the states within 0.1 eV of the edge.", "Spin–orbit coupling on its heavy atoms can change the masses markedly.", "Coordinates of k are in the reciprocal axes of the conventional cell.", "The remaining notes are on the crystal's structure and ground state.", "The gap in r²SCAN is typically 20 to 30% too narrow, by our tests.", "With spin–orbit coupling a gap in r²SCAN is usually too narrow, so it needn't be nearer the real one than the gap without."], "caution": "The crystal's structure or ground state is in some doubt; see the notes after the results.", "structure": {"cell": {"a": 12.142, "b": 3.716, "c": 6.784, "beta": 122.18}, "sites": [["Pb", "4i", 0.194, 0, 0.7028], ["Hg", "2a", 0, 0, 0], ["O", "4i", 0.1839, 0, 0.0743], ["F", "4i", 0.3625, 0, 0.6362]], "relaxed_in": "r²SCAN", "starting_structure": "a calculated one from the Open Quantum Materials Database"}, "values": {"electron_mass_mₑ": 0.71, "electron_masses_by_direction_mₑ": {"at 23° from [101]": 0.58, "along b": 0.73, "at 13° from [10−1]": 0.88}, "electron_mass_within_layers_mₑ": 0.75, "electron_density_of_states_mass_mₑ": 1.1, "effective_density_of_conduction_states_at_300_K_per_cm3": 2.9e+19, "conduction_bottom_at": "near k = (0.45, 0, −0.51)", "distance_to_the_next_conduction_band_eV": 0.89, "hole_mass_mₑ": 1.8, "hole_masses_by_direction_mₑ": {"at 23° from [101]": 1.0, "at 13° from [10−1]": 2.0, "along b": 5.0}, "hole_mass_within_layers_mₑ": 2.4, "hole_density_of_states_mass_mₑ": 2.0, "effective_density_of_valence_states_at_300_K_per_cm3": 6.8e+19, "valence_top_at": "zone-boundary point k = (1, 0, −0.5)", "distance_to_the_next_valence_band_eV": 1.07}, "ground_state": {"method": "r²SCAN", "program": "dft", "energy_above_hull_meV_per_atom": 0, "magnetic_order": "none"}, "notes_on_the_results": {"notes": ["The remaining notes are on the crystal's structure and ground state.", "The crystal's relaxation moved far from the starting structure."]}, "run_times": {"this_property": ["r²SCAN single point with band energies, 2 runs (7 atoms, 72 k-points): 4 s (bands at 1 k-point) and 25 s (bands at 112 k-points) on 4 vCPUs.", "r²SCAN single point with band energies, 4 runs (7 atoms, 72 k-points): from 3 s (bands at 320 k-points) to 11 s (bands at 294 k-points) on 16 vCPUs, summing to 30 s.", "BoltzTraP2, band interpolation and Boltzmann transport (7 atoms, 2 bands, 617 irreducible k-points): 9 s on 4 vCPUs (AMD EPYC).", "Together these used 11 vCPU-minutes."]}}